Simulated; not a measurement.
{"formula": "AuSn4Sb", "space_group": "Cmcm", "property": "Mössbauer parameters", "of": {"nucleus": "121Sb"}, "method": {"name": "r²SCAN", "program": "dft", "known_error": "In our tests its isomer shifts missed 16 measured ones by 0.5 mm/s on average, and its quadrupole couplings missed 83 measured ones of various elements, three of them Sb's, by 10% in the median."}, "notes": ["The parameters are for atoms at rest. Velocities are for the γ ray of 37.13 keV. The coupling is eQVzz, for the ground level's tabulated quadrupole moment Q of −543 mb (Stone, IAEA, INDC(NDS)-0833, 2021).", "The isomer shift is against InSb, from the density at the nucleus by a straight line that is fitted to the measured shifts of 16 sites. In our tests that line put InSb itself at +0.47 mm/s, and not at zero. How well it ranks similar crystals hasn't been tested.", "Spin–orbit coupling is left out, which can move the gradients at and beside Au, Sn and Sb. In our tests it moved some heavy elements' by next to nothing, and Bi's in Bi₂Se₃ by over half.", "The remaining notes are on the crystal's structure and ground state.", "r²SCAN puts grey tin, the reference for Sn, about 0.1 eV per atom too far below white tin, the metal (against the real difference in Mehl et al., arXiv:2010.07168). So a metal's formation energy can be about 0.1 eV too high for each Sn atom, as our fit to measured intermetallics also finds, with a wide scatter. That changes its energy above the hull only where elemental Sn is a competing phase."], "caution": "Some of these results are doubtful; see the notes after them.", "values": {"sites": {"Sb": {"isomer_shift_mm_per_s": -2.53, "quadrupole_coupling_mm_per_s": 3.33, "Vzz_1e21_V_per_m2": -7.59, "asymmetry": 0.4, "Vzz_axis": "along a"}}}, "structure": {"cell": {"a": 6.065, "b": 17.785, "c": 5.872}, "sites": [["Au", "4c", 0, 0.1481, 0.25], ["Sn", "4c", 0, 0.3015, 0.25], ["Sn", "4c", 0, 0.6702, 0.25], ["Sn", "8g", 0.2473, 0.5131, 0.25], ["Sb", "4c", 0, 0.8472, 0.25]], "relaxed_in": "r²SCAN", "starting_structure": "a calculated one from the Alexandria database"}, "ground_state": {"method": "r²SCAN", "program": "dft", "energy_above_hull_meV_per_atom": 118, "magnetic_order": "none"}, "notes_on_the_results": {"notes": ["At Sb, a coarser mesh of k-points changes the quadrupole coupling by 0.39 mm/s.", "By Löwdin's projections, Sb's valence shell holds 1.79 s and 3.26 p electrons, of which the p orbital along the axis of Vzz holds 1.09 electrons, and the two across it 1.08 each on average. These counts move charge from anions to cations, so they compare only between sites with like neighbours, and to about 0.03 electron. In our tests an imbalance of under 0.2 electron followed the gradient poorly. In a few test crystals an s electron was worth about −19 mm/s of shift, and a p electron +1.", "The remaining notes are on the crystal's structure and ground state.", "The crystal's relaxation began in space group C2/c with 12 atoms in the primitive cell, and ended within 0.03 Å of the higher symmetry of space group Cmcm."]}, "run_times": {"this_property": ["r²SCAN single point with electric field gradients, 2 runs (12 atoms): 17 s (270 k-points) and 40 s (600 k-points) on 16 vCPUs (Intel Xeon).", "r²SCAN single point (12 atoms, 270 k-points): 17 s on 16 vCPUs (AMD EPYC).", "Together these used 20 vCPU-minutes."]}}